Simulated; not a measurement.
{"formula": "Sc5CoPt4", "space_group": "P4/mmm", "property": "magnetocrystalline anisotropy and orbital moments", "method": {"name": "r²SCAN with spin–orbit coupling, in the projected form, by second variation, summed by tetrahedra", "program": "dft", "known_error": "On 20 ferromagnetic metals in our tests, given their measured structures and orders, it had the measured easy direction for 16 and the anisotropy constant within a factor of two for 10, but another order can reverse its sign. r²SCAN has no unique form for spins that can tilt. On 60 random magnets with small cells, in the DFT code but with smearing, older PAW data and coarser k-meshes, the spin–orbit part in its multicollinear form, which we trust less, differed from the projected form's by a median of 21%, and had the other sign for 6. In the projected form, second variation came within 10% of self-consistent runs for 56 of the 58 of those that had both."}, "notes": ["With so heavy an element, second variation can be a third off a self-consistent result.", "The anisotropy is for 0 K, and includes the dipolar energy. We haven't tested the orbital moments against measurements.", "An element's sites are numbered as they come in the structure.", "The remaining notes are on the crystal's structure and ground state.", "r²SCAN puts the magnetic metals Cr, Fe and Co too low in energy beside many of their compounds, so one that has been made can seem unstable, most of all where that element is among its competing phases.", "r²SCAN can give a metal moments that are too large, or that the real one lacks, and can choose the wrong order."], "structure": {"cell": {"a": 3.285, "c": 16.061}, "sites": [["Sc", "1a", 0, 0, 0], ["Sc", "2g", 0, 0, 0.2031], ["Sc", "2g", 0, 0, 0.4052], ["Co", "1d", 0.5, 0.5, 0.5], ["Pt", "2h", 0.5, 0.5, 0.1012], ["Pt", "2h", 0.5, 0.5, 0.3023]], "relaxed_in": "r²SCAN", "starting_structure": "a calculated one from the Alexandria database"}, "values": {"anisotropy_constant_MJ_per_m3": 0.36, "anisotropy_energy_meV_per_magnetic_atom": 0.39, "easy_axis": "c", "direction_is_clear_of_the_k_point_error": true, "orbital_moments_μB": {"spins along c": {"Sc3": -0.003, "Co": 0.052, "Pt1": 0.002, "Pt2": 0.005}, "spins along [110]": {"Sc3": -0.005, "Co": 0.055, "Pt1": 0.008, "Pt2": 0.019}}}, "ground_state": {"method": "r²SCAN", "program": "dft", "energy_above_hull_meV_per_atom": 18, "magnetic_order": "antiferromagnetic"}, "notes_on_the_results": {"notes": ["In the calculated order, spins are parallel out to 14.69 Å, and opposed in all of the Co–Co pairs at 16.06 Å and in all at 16.39 Å. The real crystal's pattern can be another.", "Spin–orbit coupling is added to the collinear state by second variation. In r²SCAN the spin moments within atomic spheres are Sc3 ±0.16, Co ±1.54, Pt2 ±0.05 μB.", "The easy axis is c. Spins at right angles to it, along [110], cost 0.391 meV per magnetic atom more, so K = 0.362 MJ/m³, to within about 0.037 from the k-points and how they are summed.", "In meV per magnetic atom, the energy along [110] less that along c is made of +0.321 from spin–orbit coupling in second variation with smearing, +0.080 from removing the smearing and −0.010 from the dipolar fields between the atoms (without a sample's shape). Half the change in each element's spin–orbit energy is Sc +0.038, Co −0.054, Pt −0.119. That splits what two elements cause together equally between them, and would add up to the first part if second order were exact. Here the shares add up to −0.134, which is far from it, so they are at best a rough guide to which element causes the anisotropy.", "Orbital moments are means over a site's atoms, projected on orthogonalised (Löwdin) atomic orbitals, in second variation, and positive where parallel to the atom's spin.", "The dipolar part is summed over the spin density of the run without spin–orbit coupling. It leaves out each atom's field on itself, taking an atom to be all the points that lie nearest to it.", "In its projected form, r²SCAN sees the spin density only along the direction that is being tested, so a tilt of the spins away from that direction has no exchange field.", "By the DFT code's own check, second variation's spin–orbit part may be off even in sign, through terms of higher order in the coupling or too coarse a k-mesh.", "The finest k-mesh has 1,296 points. The directions' energies are summed on it by tetrahedra, which have no smearing but converge more slowly with the k-mesh. The density, the spin and orbital moments and the elements' shares have a Gaussian smearing of 0.1 eV. The PAW data and the cutoff, of 627 eV, are the defaults of the DFT code."]}, "run_times": {"this_property": ["r²SCAN single point (20 atoms, 162 k-points, spin-polarised): 64 s on 8 vCPUs (Intel Xeon).", "NumPy and SciPy, dipolar sum over the spin density: 11 s on 8 vCPUs (Intel Xeon).", "r²SCAN single point with force-theorem magnetic anisotropy, continued from the converged state, 2 runs (20 atoms, 162 k-points, spin-polarised): 3.3 min and 9.0 min (1,296-point k-mesh for the non-self-consistent bands) on 8 vCPUs (Intel Xeon).", "Together these used 1.8 vCPU-hours."]}}